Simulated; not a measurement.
{"formula": "Rb2KNp2O7", "space_group": "P-1", "property": "relaxed structure and formation energy", "method": {"name": "r²SCAN+U (U = 1 eV on Np)", "program": "dft", "known_error": "On 18 oxides and halides of Np and Pu in our tests, each left out of the fit of its elements' energies, it missed measured formation enthalpies by 0.04 eV per atom on average, but, partly against estimated enthalpies, it put some halides 0.05 to 0.27 too low."}, "notes": ["A learned potential took the relaxation's first steps, and DFT finished it. No distortion of lower symmetry was looked for, except any that an order of spins or orbitals brings, so the crystal may be unstable against one.", "The values with spin–orbit coupling rest on a further run, with no atom moved and the spins started along c. All the others leave it out.", "The hull is built from a list of measured and predicted phases of these elements, in the same method. Most of those were relaxed by a learned potential and then loosely by DFT, which in a few left the potential's cell as it was.", "The energies of the metals with a U, and of O₂, F₂ and Cl₂, each have a shift that is fitted to measured formation enthalpies.", "A label such as Rb1 counts that element's sites, in the structure's order.", "The formation energy is relative to bcc Rb, bcc K, Np's fitted energy and O₂'s fitted energy.", "Our list of phases has no other structure of this formula, so none was compared.", "The moments on neptunium are the spins alone, without the orbital moment, which opposes the spin and is usually as large or larger. The real moments on neptunium, and their order, may be quite different, or they may vanish.", "Neptunium has no stable isotope, so this crystal is radioactive.", "The formation energy isn't corrected for spin–orbit coupling.", "In our tests on NpO₂ and PuO₂, the gap in r²SCAN+U was 0.9 to 1.4 eV too narrow (against the measured gaps in McCleskey et al., J. Appl. Phys. 113, 013515, 2013).", "With spin–orbit coupling a gap in r²SCAN+U is usually too narrow, so it needn't be nearer the real one than the gap without.", "r²SCAN+U can choose the wrong magnetic order, or give one to a crystal that really has none.", "With a U, an order of the f orbitals can distort a crystal far more than it really does."], "caution": "Some of these results are doubtful; see the notes after them.", "structure": {"cell": {"a": 6.109, "b": 6.112, "c": 11.646, "alpha": 89.85, "beta": 74.95, "gamma": 89.97}, "sites": [["Rb", "2i", 0.0597, 0.25, 0.38], ["Rb", "2i", 0.4405, 0.2495, 0.6192], ["K", "2i", 0.2505, 0.2505, 1], ["Np", "2i", 0.1558, 0.7503, 0.1878], ["Np", "2i", 0.3454, 0.7495, 0.8102], ["O", "2i", 0.0678, 0.7529, 0.3584], ["O", "2i", 0.1026, 0.9892, 0.8154], ["O", "2i", 0.1042, 0.511, 0.8155], ["O", "2i", 0.2471, 0.7484, 0.009], ["O", "2i", 0.417, 0.4903, 0.1845], ["O", "2i", 0.4184, 0.0125, 0.1845], ["O", "2i", 0.4327, 0.7496, 0.635]], "relaxed_in": "r²SCAN+U (U = 1 eV on Np)", "before_relaxation": {"source": "a calculated one from the Alexandria database", "space_group": "I4/mmm", "cell": {"a": 4.319, "c": 22.822}, "sites": [["Rb", "4e", 0, 0, 0.1904], ["K", "2a", 0, 0, 0], ["Np", "4e", 0, 0, 0.4066], ["O", "2b", 0, 0, 0.5], ["O", "4e", 0, 0, 0.3206], ["O", "8g", 0, 0.5, 0.0919]]}}, "values": {"formation_energy_eV_per_atom": -2.755, "energy_above_hull_meV_per_atom": 31, "band_gap_eV": 1.61, "gap_is_direct": false, "least_direct_gap_eV": 1.8, "density_g_per_cm3": 6.3, "volume_Å3_per_atom": 17.5, "magnetic_order": "antiferromagnetic", "kind_of_order_is_decided_in_this_method": true, "net_moment_μB_per_formula_unit": 0.0, "band_gap_with_spin_orbit_eV": 1.42, "dimensions_of_bonding": 3, "is_polar": false, "nearest_neighbours_Å": {"Np–O": 1.92, "Rb–O": 2.86, "K–O": 2.99}, "neighbours": {"Rb1 and Rb2": "9 O at 2.86 to 3.09 Å", "K": "12 O at 2.99 to 3.07 Å [KO₁₂ cuboctahedron]", "Np1": "6 O at 1.92 to 2.26 Å [NpO₆ octahedron, uneven bonds]", "Np2": "6 O at 1.97 to 2.24 Å [NpO₆ octahedron, uneven bonds]", "O1 and O7": "1 Np at 1.92 to 1.97 Å and 5 Rb at 2.86 to 3.08 Å", "O2, O3, O5 and O6": "2 Np at 2.06 to 2.26 Å (177° apart), 2 K at 2.99 to 3.01 Å and 2 Rb at 3.08 to 3.09 Å", "O4": "2 Np at 2.01 and 2.24 Å (179° apart) and 4 K (1 at 3.04, 1 at 3.05 and 2 at 3.07 Å)"}, "shortest_distances_of_other_pairs_Å": {"K–Np": 3.71, "Rb–Np": 3.72}, "lowest_mixture_of_other_formulas": [{"formula": "Rb2NpO4", "space_group": "I4/mmm", "share_of_atoms": 0.583, "formation_energy_eV_per_atom": -2.655, "structure_is_from": "the Materials Project"}, {"formula": "K2NpO4", "space_group": "I4/mmm", "share_of_atoms": 0.292, "formation_energy_eV_per_atom": -2.67, "structure_is_from": "the Materials Project"}, {"formula": "NpO2", "space_group": "Fm-3m", "share_of_atoms": 0.125, "formation_energy_eV_per_atom": -3.662, "structure_is_from": "the Materials Project"}], "energy_above_that_mixture_meV_per_atom": 31}, "notes_on_the_results": {"notes": ["The crystal's structure is within 0.1 Å of space group Cmcm.", "The crystal's relaxation began in space group I4/mmm with 12 atoms in the primitive cell, and didn't keep that symmetry.", "Through its 6 O, each Np shares corners with 5 Np (Np–O–Np 177 to 179°). That count leaves out Rb and K.", "Occupations of the f shells' natural orbitals, out of 1 for each spin, with U = 1 eV on Np: Np2, majority 1.00, 0.37, 0.36 × 2, 0.16, 0.14 × 2 and minority 0.26, 0.25, 0.24, 0.13 × 3, 0.00; Np1, majority 0.99, 0.98, 0.45, 0.19 × 2, 0.08, 0.07 and minority 0.28, 0.16, 0.15, 0.08 × 2, 0.04, 0.00. These 5f orbitals are found without spin–orbit coupling, which would mix them, so the real states are combinations of them.", "The electrons with a U may settle in several states, and this is the lowest that a search found in this cell. The orbitals with a U have less symmetry than the starting structure, and the atoms were free to follow.", "The band gap is indirect, from the zone-boundary point k = (0.5, 0.5, 0.5) to Γ. The least direct gap lies at the zone-boundary point k = (0.5, 0.5, 0.5). Here k is in the reciprocal axes of the conventional cell."]}, "run_times": {"relaxation_and_ground_state": ["The learned potential PET-OMat, first guess at the structure, which DFT may not use (12 atoms): 7 s on 4 vCPUs (Intel Xeon).", "r²SCAN+U single point, 5 runs: from 24 s (12 atoms, 49 k-points, spin-polarised) to 2.0 min (24 atoms, 12 k-points, spin-polarised, light settings) on 4 vCPUs (Intel Xeon), summing to 5.2 min.", "r²SCAN+U single point, 13 runs (spin-polarised): from 17 s (12 atoms, 49 k-points) to 3.0 min (24 atoms, 64 k-points, light settings) on 16 vCPUs, summing to 15 min.", "r²SCAN+U search for the lowest filling of the orbitals, 2 runs (spin-polarised, light settings): 94 s (24 atoms, 9 k-points) and 3.1 min (12 atoms, 25 k-points) on 4 vCPUs (Intel Xeon).", "r²SCAN+U relaxation, 10 runs (spin-polarised): from 2.4 min (12 atoms, 200 k-points, 5 steps) to 13 min (24 atoms, 50 k-points, 15 steps) on 16 vCPUs, summing to 74 min.", "r²SCAN+U single point with band energies, 4 runs (24 atoms, spin-polarised): from 2.8 min (24 k-points, bands at 13 k-points) to 7.8 min (96 k-points, bands at 107 k-points) on 16 vCPUs (Intel Xeon), summing to 19 min.", "r²SCAN+U+SOC single point with band energies, 2 runs (24 atoms, 24 k-points): 11 min (bands at 13 k-points) and 93 min (with a search for the band edges over many further k-points) on 16 vCPUs (Intel Xeon).", "Together these used 57 vCPU-hours."]}}